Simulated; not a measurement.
{"formula": "LiGd3S4", "space_group": "Pm-3m", "property": "relaxed structure and formation energy", "method": {"name": "r²SCAN", "program": "dft", "known_error": "On compounds other than oxides and halides in our tests, it missed measured formation enthalpies by 0.06 eV per atom and volumes by 1.6% on average. Its competing phases and elements may have used any of our builds. Put on one zero, their energies agreed within 0.13 meV per atom in nine of ten, but about one magnetic run in fifty ended in another state."}, "notes": ["A learned potential took the relaxation's first steps, and DFT finished it. No distortion of lower symmetry was looked for, except any that an order of spins or orbitals brings, so the crystal may be unstable against one.", "The hull is built from a list of measured and predicted phases of these elements, in the same method. Most of those were relaxed by a learned potential and then loosely by DFT, which in a few left the potential's cell as it was.", "The states at the Fermi level are averaged over about 0.1 eV.", "A label such as S1 counts that element's sites, in the structure's order.", "Our list of phases has no other structure of this formula, so none was compared.", "r²SCAN can choose the wrong magnetic order in a metal."], "caution": "Some of these results are doubtful; see the notes after them.", "structure": {"cell": {"a": 5.55}, "sites": [["Li", "1a", 0, 0, 0], ["Gd", "3c", 0, 0.5, 0.5], ["S", "1b", 0.5, 0.5, 0.5], ["S", "3d", 0.5, 0, 0]], "relaxed_in": "r²SCAN", "before_relaxation": {"source": "a guess, made by putting other elements into another crystal's structure, and relaxing or resizing it with learned potentials", "space_group": "Pm-3m", "cell": {"a": 5.558}, "sites": [["Li", "1a", 0, 0, 0], ["Gd", "3c", 0, 0.5, 0.5], ["S", "1b", 0.5, 0.5, 0.5], ["S", "3d", 0.5, 0, 0]]}}, "values": {"formation_energy_eV_per_atom": -2.2, "energy_above_hull_meV_per_atom": 0, "cohesive_energy_eV_per_atom": 5.38, "band_gap_eV": 0.0, "states_at_fermi_level_per_eV_per_atom": 0.28, "unenhanced_sommerfeld_coefficient_mJ_per_K2_per_mol_of_atoms": 0.65, "density_g_per_cm3": 5.89, "volume_Å3_per_atom": 21.37, "magnetic_order": "antiferromagnetic", "kind_of_order_is_decided_in_this_method": true, "net_moment_μB_per_formula_unit": 0.0, "dimensions_of_bonding": 3, "is_polar": false, "nearest_neighbours_Å": {"Gd–S": 2.78, "Li–S": 2.78}, "neighbours": {"Li": "6 S at 2.78 Å [LiS₆ octahedron]", "Gd": "6 S at 2.78 Å [GdS₆ octahedron]", "S1": "6 Gd at 2.78 Å", "S2": "2 Li at 2.78 Å and 4 Gd at 2.78 Å"}, "shortest_distances_of_other_pairs_Å": {"Li–Gd": 3.92, "Gd–Gd": 3.92}, "lowest_mixture_of_other_formulas": [{"formula": "GdS", "space_group": "Fm-3m", "share_of_atoms": 0.5, "formation_energy_eV_per_atom": -2.271, "structure_is_from": "the Materials Project"}, {"formula": "LiGdS2", "space_group": "R-3m", "share_of_atoms": 0.5, "formation_energy_eV_per_atom": -2.071, "structure_is_from": "the Materials Project"}], "energy_above_that_mixture_meV_per_atom": -29}, "notes_on_the_results": {"notes": ["Through its 6 S, Li shares edges with 12 Gd, and corners with 6 Li (Li–S–Li 180°). Through its 6 S, Gd shares edges with 4 Li and 8 Gd, and corners with 6 Gd (Gd–S–Gd 180°).", "The formation energy is relative to bcc Li, ferromagnetic hcp Gd and orthorhombic S₈.", "The relaxed crystal is itself among the listed phases, one built by analogy with a form of LiSm₃S₄.", "In its magnetic order, a distortion strains the crystal by up to 0.4%, which is averaged out in the structure that is given.", "Its electrons could fill whole bands, but these overlap the next by at least 1.99 eV."]}, "run_times": {"relaxation_and_ground_state": ["The learned potential PET-OMat, first guess at the structure, which DFT may not use (8 atoms): 4 s on 4 vCPUs (AMD EPYC).", "r²SCAN single point, 6 runs (spin-polarised): from 9 s (8 atoms, 54 k-points) to 44 s (16 atoms, 128 k-points, light settings) on 4 vCPUs (Intel Xeon), summing to 2.4 min.", "r²SCAN single point, 3 runs (16 atoms, spin-polarised): from 6 s (128 k-points, light settings) to 14 s (7×7×7 k-mesh) on 16 vCPUs (Intel Xeon), summing to 26 s.", "r²SCAN relaxation, 2 runs (spin-polarised, 4 steps): 8 s (8 atoms, 256 k-points) and 33 s (16 atoms, 7×7×7 k-mesh) on 16 vCPUs (Intel Xeon).", "r²SCAN single point with band energies (16 atoms, 7×7×7 k-mesh, bands at 101 k-points, spin-polarised): 33 s on 16 vCPUs (Intel Xeon).", "Together these used 37 vCPU-minutes."]}}